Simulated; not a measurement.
{"formula": "SrSnO3", "space_group": "Pm-3m", "property": "spin–orbit splittings at the band edges", "method": {"name": "r²SCAN with spin–orbit coupling", "program": "dft", "known_error": "In our tests on 11 semiconductors with no atom heavier than tellurium, r²SCAN's split-off energies were typically 5% under the measured ones (in Carrier and Wei, arXiv:cond-mat/0403409), while its gaps are usually too narrow, and its spin splittings have had only one test against measurement (Sakano et al., arXiv:1205.3005)."}, "notes": ["The bands, and so the gap, were made self-consistent with spin–orbit coupling, with no atom moved.", "The crystal has an inversion, which with time reversal keeps every level twofold, so no band's spins are split.", "The remaining notes are on the crystal's structure and ground state.", "The gap of an oxide of Zn, Cd, In or tetravalent Sn in r²SCAN is often half the real one."], "values": {"r²SCAN_gap_without_the_coupling_eV": 2.2, "r²SCAN_gap_with_the_coupling_eV": 2.2, "valence_top_at": "R", "conduction_bottom_at": "Γ", "valence_split_off_energy_eV": 0.018, "valence_spin_splitting_meV": 0, "valence_spin_splitting_coefficient_α_eV_Å": 0, "conduction_spin_splitting_meV": 0, "conduction_spin_splitting_coefficient_α_eV_Å": 0}, "measured": ["Measured on SrSnO3 (Pnma): band gap 3.93 eV.", "Measured on SrSnO3 (Pnma): band gap 4.1 eV.", "Measured on SrSnO3 (perovskite, Pnma): optical gap 4.06 eV."], "structure": {"cell": {"a": 4.06}, "sites": [["Sr", "1a", 0, 0, 0], ["Sn", "1b", 0.5, 0.5, 0.5], ["O", "3c", 0, 0.5, 0.5]], "relaxed_in": "r²SCAN", "starting_structure": "a calculated one from the Materials Project"}, "ground_state": {"method": "r²SCAN", "program": "dft", "energy_above_hull_meV_per_atom": 35, "magnetic_order": "none"}, "notes_on_the_results": {"notes": ["Without the coupling, the valence edge at R is a threefold level. With it, the edge there is fourfold, counting spins, and a twofold level lies 18 meV lower, which is the split-off energy.", "Without the coupling, the conduction edge isn't a threefold level that lies clear of the other bands, so it gets no split-off energy.", "The remaining notes are on the crystal's structure and ground state.", "The crystal lies 35 meV per atom above another structure of this formula, a measured one (COD 9014162) in space group Pnma."]}, "run_times": {"this_property": ["r²SCAN+SOC single point with band energies (5 atoms, 128 k-points, with a search for the band edges): 16 s on 4 vCPUs (AMD EPYC)."]}}